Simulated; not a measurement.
{"formula": "Zn2Te3O8", "space_group": "C2/c", "property": "the electronic and static permittivities, Born charges and optical vibrations at Γ", "method": {"name": "the dielectric response, starting from the crystal as relaxed in r²SCAN", "program": "our DFT code", "run_in": "r²SCAN", "as_run": ["Our DFT code calculated the response to a field and the vibrations at Γ by perturbation theory in r²SCAN, for the relaxed crystal. The k-mesh may be coarse for the vibrations. It wasn't refined further, since a small error in their forces would change the static permittivity by under 4%."], "by_quantity": ["birefringence: r²SCAN, of the electrons alone, at long wavelengths; in size", "refractive index: r²SCAN, of the electrons alone, at long wavelengths"], "in_general": "Perturbation theory gives the electronic permittivity and, except in most magnets, the Born charges. Where it can't take the ground state's functional, another stands in. Harmonic vibrations give the ions' part. Against measurements, r²SCAN's electronic permittivity was typically 5% off (HSE06's 2%), at worst 31% high or 66% low, and the top frequency 3%. Across 120 crystals, r²SCAN's static permittivity was typically 4% off below 20, and 21% above. Our DFT code gives the electrons' response and force constants. A repeat uses VASP. Our own scripts take slopes where runs give only forces or Berry phases, impose symmetry and sum rules, find the modes, and apply Gonze and Lee's formulas."}, "notes": ["Our DFT code calculated the response to a field and the vibrations at Γ by perturbation theory in r²SCAN, for the relaxed crystal. The k-mesh may be coarse for the vibrations. It wasn't refined further, since a small error in their forces would change the static permittivity by under 4%."], "structure": {"cell": {"a": 12.696, "b": 5.192, "c": 11.833, "beta": 99.71}, "sites": [["Zn", "8f", 0.2275, 0.2197, 0.3427], ["Te", "4e", 0, 0.8664, 0.25], ["Te", "8f", 0.1368, 0.2035, 0.0534], ["O", "8f", 0.0815, 0.0908, 0.3545], ["O", "8f", 0.1133, 0.1037, 0.6411], ["O", "8f", 0.1971, 0.388, 0.1863], ["O", "8f", 0.2355, 0.5179, 0.4624]], "relaxed_in": "r²SCAN", "starting_structure": "a measured one from the Crystallography Open Database"}, "values": {"electronic_permittivity": 4.06, "static_permittivity": 17.0, "refractive_index": 2.015, "birefringence": 0.251, "lowest_optical_vibration_at_Γ_in_cm⁻¹": 46, "highest_vibration_at_Γ_without_the_longitudinal_shift_in_cm⁻¹": 751, "highest_vibration_at_Γ_with_the_longitudinal_shift_in_cm⁻¹": 761}, "notes_on_the_results": {"notes": ["Electronic permittivity ε∞, with the ions held: 3.66 along b, and from 3.84 to 4.68 in the plane of a and c, with a mean of 4.06. Well below the gap and above the vibrations, the mean gives a refractive index of 2.015, and the birefringence is 0.251.", "Born charges in e, as means over directions, with their range over an element's sites: Zn +2.45, Te +3.81 to +3.88, O −2.33 to −1.88.", "Static permittivity, with the ions free and the cell held: 9.70 along b, and from 12.8 to 28.5 in the plane of a and c, with a mean of 17.0. Of the 12.9 that the ions add to the mean, 2.99 comes from the vibration at 207 cm⁻¹ (kinetic energy 49% O, 26% Zn and 25% Te), 1.45 from that at 162 cm⁻¹ (56% O, 32% Te and 11% Zn) and 1.18 from that at 120 cm⁻¹ (58% O and 35% Te). The lowest vibration that adds 0.1 or more is at 57 cm⁻¹ (58% Te, 32% O and 10% Zn), and adds 0.14. The polar vibrations' mean frequency, weighted by what each adds and taken over inverse squares, is 159 cm⁻¹.", "Optical vibrations at Γ, without the longitudinal shift, run from 46 to 751 cm⁻¹, and number 75. The lowest one's kinetic energy is 54% Te, 26% Zn and 21% O, and the highest one's 90% O. With the field that a long polar wave brings, the highest frequency in any direction is 761 cm⁻¹."]}, "run_times": {"this_calculation": ["Our DFT code, r²SCAN DFPT Γ-point phonons, permittivity and Born charges with their ground state (26 atoms, 24 k-points, further k-points of its own for the field's response): 78 s on 16 vCPUs (Intel Xeon)."]}}